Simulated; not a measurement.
{"material": "amorphous SiO₂/largely crystalline HfO₂ with an oxide layer of 75% Li and 25% Mo", "family": "dipole layers between amorphous silica and largely crystalline hafnia", "design": {"dopant": "Mo", "codopant": "Li", "share": 75}, "added_cations_1e14_per_cm2": {"Li": 5.44, "Mo": 1.81}, "method": "Learned potentials made this structure. NEP89 quenched the two films, and PET-MAD relaxed them, and then, with every mass set to 25 u, melted the middle of the stack at 5000 K, held it at 3200 K for 4.5 ps, cooled it to 1400 K in 9 ps and then to 100 K, and relaxed it. r²SCAN at 500 eV (PAW, Γ point, dipole correction) then relaxed it for up to 12 steps, towards 0.12 eV/Å. Atoms tagged 0 stayed where the potentials put them, and those tagged 2 moved as one body. The undoped stacks' and crystalline oxides' values were calculated beforehand in the DFT code, with the same PAW files. A threshold shift is the vacuum step of a blank, which is the same stack with a layer of HfO₂, less this stack's.", "check_against_measurements": "This method missed its check: for six elements, differences between mean shifts were 0.32 V off, where 0.25 was allowed and predicting no change gives 0.44. That supports a large change's direction, and not its size. The other quantities are unchecked. No measured shift was compared for Li. No measured shift was compared for Mo.", "limits": "There is no silicon channel, gate metal or fixed charge, and the layer was put at the interface by hand. The potentials have no explicit long-range electrostatics. PET-MAD's energies favour large dipoles more than r²SCAN's do, so it probably exaggerates differences between layers. The slab's free faces can set its gap. The melt's height is fixed by an assumed volume for each oxide, which the added thickness mostly repeats.", "note": "This is one small glass. Its step scatters from glass to glass by 0.6 to 1.2 V, depending on the layer, so only the mean of many is a prediction. A state's shares are as the DFT code divides it among the atoms, and another division would give other shares.", "zero_of_the_shifts": "The blank only adds HfO₂ to HfO₂, which should shift nothing, yet its vacuum step lies 0.26 ± 0.05 V from that of the stack with no layer, for an unknown cause. So the zero of these shifts is unsure by about that much, and those from the blank were mostly more negative than the measured ones.", "threshold_shift_of_all_cells_V": {"mean": -0.818, "standard_error": 0.082, "cells": 128, "mean_from_the_stack_with_no_layer": -0.553}, "r2SCAN": {"vacuum_step_hafnia_less_silica_eV": 0.487, "slab_gap_eV": 2.609, "highest_filled_state_shares": {"Si": 0.0, "O": 0.96, "Hf": 0.04, "Li": 0.0, "Mo": 0.0}, "lowest_empty_state_shares": {"Si": 0.0, "O": 0.36, "Hf": 0.06, "Li": 0.0, "Mo": 0.57}, "threshold_shift_V": -1.883, "largest_force_left_eV_per_angstrom": 0.11, "dopants": {"Li": {"effective_coordination_number": 3.66, "oxygen_bond_angstrom": 1.997, "share_of_its_oxygens_on_Si": 0.63, "share_of_its_oxygens_on_Hf": 0.47}, "Mo": {"effective_coordination_number": 3.8, "oxygen_bond_angstrom": 1.8, "share_of_its_oxygens_on_Si": 0.11, "share_of_its_oxygens_on_Hf": 0.78}}, "Si_O_Si_bridges": 41, "oxygens_on_one_Si": 14, "O_O_bonds": 0}, "structure_from_the_learned_potentials": {"cell_angstrom": [10.5, 10.5, 28.0], "elements": "Si O O Si O O O O O O O O O O Si O O O O Si O Si O Si O O O Si O O Si O Si Si O O O O O Si O O Si Si Si Si Si O O O O O O Si Si O O O Si Si Si Si O O O O O O Si Si O O O O Hf O O Hf Hf O O Hf O O O O O Hf Hf O O Hf Hf O O Hf O O O O O Hf O O O Hf Hf Hf O O Hf O O O Hf O O O O O O O O Hf O Hf Hf Hf Hf O O O O O O O O Hf Hf Hf Hf O O O Li Li Li Li O Mo O Li O O O O O O Mo O Li", "tags": "10011111001101001000000010101101100110010001010000011001001111001111100122122122222111111222112121112121222112121222112211221121211122121222111111111111111111111", "positions_angstrom": [[5.234, 5.295, 9.901], [6.033, 1.217, 6.299], [3.886, 8.082, 8.615], [8.089, 4.408, 15.857], [0.564, 1.606, 12.028], [0.275, 6.781, 11.785], [10.088, 0.403, 9.892], [6.691, 4.791, 10.434], [4.447, 2.524, 8.026], [1.002, 2.716, 5.262], [4.012, 4.288, 10.303], [6.726, 3.483, 12.66], [8.086, 0.843, 7.985], [1.532, 7.822, 9.763], [3.244, 1.565, 8.556], [6.092, 9.52, 7.831], [0.928, 4.199, 12.023], [9.304, 9.105, 8.034], [6.905, 5.936, 6.028], [1.547, 9.244, 5.866], [5.449, 5.414, 8.278], [9.769, 4.477, 8.495], [0.288, 3.91, 7.395], [2.596, 6.413, 5.989], [2.981, 2.802, 12.43], [10.462, 9.365, 5.587], [7.684, 1.817, 10.807], [6.982, 0.121, 7.002], [8.955, 1.525, 14.071], [9.51, 3.925, 15.344], [2.14, 1.703, 5.877], [9.004, 4.576, 11.624], [4.356, 7.062, 12.266], [4.805, 9.402, 8.802], [7.857, 9.764, 5.933], [9.232, 3.126, 9.11], [2.8, 7.479, 12.111], [8.753, 5.523, 7.805], [1.642, 5.239, 5.391], [1.384, 2.846, 12.813], [5.622, 3.816, 6.127], [9.032, 7.354, 5.97], [8.516, 5.862, 6.241], [6.541, 2.026, 11.869], [4.952, 2.414, 6.475], [10.492, 0.15, 11.522], [9.152, 8.893, 6.399], [4.192, 6.049, 5.97], [2.104, 0.169, 5.325], [2.278, 7.878, 5.284], [9.487, 4.816, 5.38], [2.716, 2.035, 9.982], [1.052, 9.434, 11.695], [5.515, 5.344, 6.642], [2.284, 7.912, 8.366], [5.108, 2.097, 11.092], [2.138, 6.531, 7.544], [2.01, 1.713, 7.513], [8.796, 10.207, 9.103], [1.42, 7.879, 11.377], [10.458, 5.264, 11.297], [7.418, 4.799, 11.911], [3.814, 0.082, 8.393], [1.738, 9.137, 7.47], [0.088, 5.264, 9.676], [9.168, 10.188, 12.311], [4.878, 6.604, 10.775], [5.264, 9.571, 10.331], [3.714, 2.858, 11.004], [0.465, 4.179, 5.805], [3.65, 2.209, 5.528], [7.89, 9.429, 10.127], [7.034, 10.178, 22.671], [1.786, 3.167, 22.688], [9.399, 8.246, 18.705], [1.786, 10.172, 22.676], [4.229, 6.664, 22.738], [3.41, 8.437, 18.946], [5.658, 3.167, 21.197], [9.473, 3.171, 22.734], [7.033, 3.174, 22.665], [0.413, 10.172, 21.205], [9.475, 6.674, 22.728], [8.148, 4.079, 17.511], [10.183, 9.86, 15.164], [2.926, 8.167, 16.932], [2.692, 6.575, 18.86], [6.54, 6.797, 17.512], [6.366, 10.242, 17.293], [1.785, 6.674, 22.687], [4.229, 3.162, 22.732], [0.415, 3.174, 21.214], [9.702, 4.936, 18.68], [10.408, 3.169, 19.12], [9.798, 4.922, 20.919], [6.284, 2.964, 17.517], [1.822, 8.42, 20.725], [0.539, 5.095, 17.161], [7.596, 8.829, 17.927], [5.14, 3.139, 19.136], [7.07, 8.422, 20.72], [6.724, 9.54, 11.75], [9.796, 8.423, 20.913], [0.094, 6.678, 19.237], [1.825, 4.924, 20.732], [8.328, 8.422, 22.302], [3.078, 1.415, 22.31], [0.729, 3.08, 16.32], [5.217, 6.948, 19.021], [7.072, 4.93, 20.716], [3.398, 1.468, 18.336], [4.228, 10.164, 22.735], [2.059, 1.405, 16.784], [9.475, 10.172, 22.728], [8.325, 1.422, 22.299], [7.068, 1.423, 20.713], [1.285, 2.86, 14.402], [10.172, 10.182, 18.944], [9.797, 1.425, 20.915], [4.542, 1.415, 20.913], [4.99, 9.948, 18.829], [7.636, 8.755, 13.556], [4.547, 4.918, 20.922], [3.077, 8.414, 22.31], [5.521, 4.975, 17.379], [3.846, 4.947, 18.6], [8.325, 4.922, 22.302], [0.707, 10.366, 17.193], [5.659, 10.168, 21.202], [10.069, 1.544, 16.821], [6.449, 0.702, 12.794], [2.347, 10.162, 18.558], [1.822, 1.427, 20.725], [4.545, 8.416, 20.92], [2.713, 3.339, 18.301], [7.035, 6.673, 22.681], [1.404, 6.827, 15.04], [0.416, 6.673, 21.21], [5.664, 6.668, 21.207], [3.08, 4.915, 22.315], [6.443, 7.267, 14.235], [7.424, 1.328, 17.856], [4.943, 1.455, 17.007], [3.065, 5.397, 16.605], [7.554, 2.465, 9.125], [9.275, 2.685, 10.948], [9.238, 1.524, 18.89], [8.398, 1.821, 15.962], [5.904, 8.072, 16.048], [8.747, 10.34, 14.268], [7.306, 6.076, 12.817], [0.191, 2.005, 8.566], [7.485, 5.936, 15.621], [4.751, 6.111, 13.531], [8.269, 6.481, 18.428], [0.262, 8.288, 17.238], [7.446, 10.491, 15.532], [6.861, 3.357, 15.513], [1.838, 6.689, 16.657], [5.323, 8.322, 12.696], [5.591, 4.137, 14.216]]}, "structure_after_r2SCAN": {"cell_angstrom": [10.5, 10.5, 28.0], "elements": "Si O O Si O O O O O O O O O O Si O O O O Si O Si O Si O O O Si O O Si O Si Si O O O O O Si O O Si Si Si Si Si O O O O O O Si Si O O O Si Si Si Si O O O O O O Si Si O O O O Hf O O Hf Hf O O Hf O O O O O Hf Hf O O Hf Hf O O Hf O O O O O Hf O O O Hf Hf Hf O O Hf O O O Hf O O O O O O O O Hf O Hf Hf Hf Hf O O O O O O O O Hf Hf Hf Hf O O O Li Li Li Li O Mo O Li O O O O O O Mo O Li", "tags": "10011111001101001000000010101101100110010001010000011001001111001111100122122122222111111222112121112121222112121222112211221121211122121222111111111111111111111", "positions_angstrom": [[5.136, 5.307, 9.885], [6.033, 1.217, 6.299], [3.886, 8.082, 8.615], [7.537, 4.553, 15.792], [0.423, 1.698, 12.021], [0.136, 6.879, 11.716], [10.034, 0.445, 9.883], [6.582, 4.837, 10.44], [4.447, 2.524, 8.026], [1.002, 2.716, 5.262], [3.911, 4.295, 10.281], [6.659, 3.558, 12.643], [8.086, 0.843, 7.985], [1.487, 7.893, 9.741], [3.244, 1.565, 8.556], [6.092, 9.52, 7.831], [0.829, 4.299, 11.977], [9.304, 9.105, 8.034], [6.905, 5.936, 6.028], [1.547, 9.244, 5.866], [5.449, 5.414, 8.278], [9.769, 4.477, 8.495], [0.288, 3.91, 7.395], [2.596, 6.413, 5.989], [2.808, 2.878, 12.446], [10.462, 9.365, 5.587], [7.525, 1.836, 10.776], [6.982, 0.121, 7.002], [8.654, 1.748, 13.936], [8.956, 3.947, 15.417], [2.14, 1.703, 5.877], [8.901, 4.667, 11.572], [4.23, 7.143, 12.157], [4.805, 9.402, 8.802], [7.857, 9.764, 5.933], [9.232, 3.135, 9.136], [2.677, 7.574, 12.075], [8.753, 5.523, 7.805], [1.642, 5.239, 5.391], [1.204, 2.961, 12.828], [5.622, 3.816, 6.127], [9.032, 7.354, 5.97], [8.516, 5.862, 6.241], [6.437, 2.094, 11.897], [4.952, 2.414, 6.475], [10.369, 0.23, 11.532], [9.152, 8.893, 6.399], [4.192, 6.049, 5.97], [2.104, 0.169, 5.325], [2.278, 7.878, 5.284], [9.487, 4.816, 5.38], [2.661, 2.031, 9.969], [0.919, 9.51, 11.691], [5.515, 5.344, 6.642], [2.284, 7.912, 8.366], [4.967, 2.145, 11.203], [2.138, 6.531, 7.544], [2.01, 1.713, 7.513], [8.778, 10.202, 9.094], [1.298, 7.965, 11.348], [10.355, 5.351, 11.258], [7.32, 4.883, 11.904], [3.814, 0.082, 8.393], [1.738, 9.137, 7.47], [0.066, 5.306, 9.648], [8.993, 10.328, 12.248], [4.718, 6.644, 10.675], [5.251, 9.652, 10.307], [3.58, 2.892, 11.034], [0.465, 4.179, 5.805], [3.65, 2.209, 5.528], [7.865, 9.404, 10.089], [6.169, 10.458, 22.445], [0.921, 3.447, 22.462], [8.615, 8.527, 18.512], [0.922, 10.452, 22.45], [3.365, 6.944, 22.512], [2.654, 8.715, 18.758], [4.794, 3.447, 20.971], [8.609, 3.451, 22.508], [6.169, 3.454, 22.439], [-0.451, 10.452, 20.979], [8.61, 6.954, 22.502], [7.45, 4.309, 17.448], [9.982, 10.123, 14.959], [1.844, 8.729, 16.795], [1.928, 6.876, 18.615], [5.847, 7.054, 17.357], [5.764, 10.562, 17.076], [0.921, 6.954, 22.461], [3.365, 3.442, 22.506], [-0.449, 3.453, 20.988], [9.042, 5.247, 18.454], [9.772, 3.477, 18.837], [8.934, 5.202, 20.693], [5.622, 3.236, 17.363], [0.958, 8.7, 20.499], [-0.118, 5.503, 16.924], [6.788, 9.055, 17.822], [4.23, 3.365, 18.846], [6.206, 8.701, 20.494], [6.706, 9.632, 11.709], [8.932, 8.703, 20.687], [-0.635, 6.994, 19.016], [0.96, 5.204, 20.506], [7.464, 8.702, 22.076], [2.213, 1.694, 22.084], [0.313, 3.188, 16.33], [4.414, 7.232, 18.758], [6.207, 5.21, 20.49], [2.841, 1.702, 18.103], [3.364, 10.444, 22.509], [1.605, 1.454, 16.539], [8.61, 10.452, 22.502], [7.46, 1.702, 22.073], [6.204, 1.703, 20.487], [0.946, 3.076, 14.383], [9.558, 10.349, 18.775], [8.933, 1.705, 20.689], [3.678, 1.695, 20.687], [4.286, 10.285, 18.564], [7.486, 8.876, 13.531], [3.683, 5.198, 20.696], [2.213, 8.694, 22.084], [4.833, 5.229, 17.174], [3.074, 5.274, 18.237], [7.461, 5.202, 22.076], [0.255, 10.425, 17.065], [4.795, 10.448, 20.976], [9.642, 1.644, 16.77], [6.371, 0.761, 12.819], [1.719, 10.527, 18.594], [0.957, 1.707, 20.499], [3.681, 8.696, 20.694], [1.947, 3.637, 17.706], [6.171, 6.953, 22.455], [0.599, 7.203, 14.763], [-0.448, 6.953, 20.984], [4.8, 6.948, 20.981], [2.216, 5.195, 22.089], [6.244, 7.403, 14.138], [6.809, 1.603, 17.693], [4.384, 1.717, 16.738], [2.418, 5.976, 16.317], [7.56, 2.452, 9.088], [9.138, 2.735, 11.002], [8.731, 1.751, 18.599], [8.016, 2.046, 15.904], [5.396, 8.24, 15.775], [8.468, 10.567, 14.208], [7.188, 6.191, 12.753], [0.232, 1.995, 8.722], [7.058, 6.109, 15.564], [4.596, 6.163, 13.396], [7.523, 6.716, 18.326], [-0.666, 8.468, 16.949], [7.202, 10.647, 15.508], [6.266, 3.586, 15.393], [0.974, 7.039, 16.386], [5.219, 8.392, 12.546], [5.127, 4.367, 14.031]]}, "run_times": ["melt and quench of 2 cells with the learned potential PET-MAD, 64 runs (161 atoms): 2,026 to 5,312 s each on 4 vCPUs (AMD EPYC, Intel Xeon).", "r²SCAN relaxation, 128 runs (161 atoms): 101 to 1,311 s each on 16 vCPUs (AMD EPYC, Intel Xeon).", "HSE06 single point, 4 runs (161 atoms): 416 to 1,036 s each on 16 vCPUs (AMD EPYC, Intel Xeon)."]}